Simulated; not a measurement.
{"formula": "V6NiPd", "space_group": "Pm-3", "property": "orbital make-up of the electronic states", "method": {"name": "r²SCAN, with Löwdin's projections of the states", "program": "our DFT code", "known_error": "In our tests on 61 crystals, our DFT code and VASP agreed within 0.05 eV on a centre and 1 point on a share nine times in ten, but another choice of orbitals often changes a share by 10 to 60% of itself, and typically moves a centre by 0.1 eV, or by 0.3 for an early metal's d and 0.7 for a metal's p."}, "notes": ["Our DFT code projects the states on free atoms' orbitals, made orthogonal by Löwdin's method, and our own script averages over energy, so counts and shares are approximate.", "A shell's centre is the mean energy of the middle 80% of its filled states, over all its element's atoms, and its marks are the means around their 10% and 90% points. Its count includes its share of the bonds, so a formally empty shell has one too.", "Energies are from the Fermi level, and states are counted down to −12 eV, or −17 for V 3d. A shell may have gaps between its marks, so its centre is a mean and needn't be a level. Weight in a distant band can pull a mark far out, and the centre too.", "Densities of states are of both spins, and are converged to about 5%, except beside narrow peaks and in dips. Those at the Fermi level are averaged over about 0.1 eV, so beside a steep edge they take in its tail.", "The rest of the states lies in shells that aren't named, such as most elements' outer s, or in no orbital, as between the atoms. Most metals' empty p shells aren't projected on, so their neighbours' counts and shares take in part of that weight.", "The remaining notes are on the crystal's structure and ground state.", "r²SCAN can give a metal moments that are too large, or that the real one lacks, and can choose the wrong order."], "values": {"filled_shells": {"V 3d": {"electrons_per_atom": 4.0, "centre_eV": -1.74, "lower_mark_eV": -4.1, "upper_mark_eV": -0.4}, "Ni 3d": {"electrons_per_atom": 8.7, "centre_eV": -2.58, "lower_mark_eV": -3.4, "upper_mark_eV": -1.1}, "Pd 4d": {"electrons_per_atom": 9.1, "centre_eV": -4.72, "lower_mark_eV": -5.2, "upper_mark_eV": -2.8}}, "states_at_the_fermi_level_per_eV_per_atom": 0.94, "mean_states_per_eV_per_atom_in_ranges_from_the_fermi_level": {"−1.5 to 0 eV": 1.22, "−0.3 to 0 eV": 0.87, "0 to 0.3 eV": 1.28, "0 to 1.5 eV": 1.06}, "shares_at_the_fermi_level_percent": {"V 3d": 80, "Ni 3d": 8, "Pd 4d": 4, "the rest": 8}, "states_at_the_fermi_level_per_eV_per_atom_of_its_element": {"V 3d": 1.0, "Ni 3d": 0.63, "Pd 4d": 0.26}}, "structure": {"cell": {"a": 4.723}, "sites": [["V", "6f", 0.2448, 0, 0.5], ["Ni", "1a", 0, 0, 0], ["Pd", "1b", 0.5, 0.5, 0.5]], "relaxed_in": "r²SCAN", "starting_structure": "a calculated one from the Open Quantum Materials Database"}, "ground_state": {"method": "r²SCAN", "program": "our DFT code", "energy_above_hull_meV_per_atom": 15, "magnetic_order": "antiferromagnetic"}, "notes_on_the_results": {"notes": ["Within 1.5 eV of the Fermi level the density of states, per eV and atom and averaged over about 0.1 eV, is highest (2.17) at the lower end of that range. Within 1.5 eV of the Fermi level it is lowest (0.56) at +1.10 eV."]}, "run_times": {"this_property": ["Our DFT code, r²SCAN single point with density of states (8 atoms, 8×8×8 k-mesh, 14×14×14 k-mesh for the density of states, spin-polarised): 3.8 min on 16 vCPUs (AMD EPYC)."]}}